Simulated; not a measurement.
{"material": "amorphous Si₅₂Mg₄₈ oxynitride with 41% N", "family": "silicate glasses and oxynitrides", "design": {"base": "Si", "second": "Mg", "second_percent": 48, "third": null, "third_percent": 0, "fourth": null, "fourth_percent": 0, "nitrogen": 41}, "nominal_atomic_percent": {"Mg": 21.23, "N": 22.87, "O": 32.91, "Si": 22.99}, "method": "One cell of this glass, which learned potentials quenched from the melt and DFT then relaxed. One cell's values scatter about the glass's. Springs kept the hot anions from pairing. So fast a quench leaves more disorder than a real glass has, and the composition may really crystallise or unmix. VASP then calculated the cells in r²SCAN+rVV10 at one k-point, without spin. A cell counts as relaxed if no force is over 0.15 eV/Å. A learned potential proposes how the ions follow a strain or a field, and directions in which it slides are pinned. That can leave one cell's modulus a fifth too high. The moduli are Voigt's averages, an upper bound. Neighbours are counted within 1.32 times the cation's usual distance to its three nearest anions, and their means are over the cations. The mean bond length averages each kind of bond's median. The formation energy is from the elements' crystals and molecules, whose runs had their own cutoff and k-meshes, with no correction. The electrons' responses are plain r²SCAN's. The spectrum is of independent electrons on a finer mesh, with the empty bands raised by HSE06's shift. Tauc's line is fitted where α is 30,000 to 200,000 per cm, and no gap is given where it ends well below the cells' lowest transitions. The index is at 633 nm, from ε∞ in a finite field, with that spectrum's dispersion.", "check_against_measurements": {"summary": "Against measurements on dense films and bulk glasses of oxides and oxynitrides, this method's mean error, and its root-mean-square error in a change, were: density 1% low and 5% (45 cases); Young's modulus 18% low and 21% (29 cases); index 1% high and 3% (34 cases); dielectric constant κ 3% low and 37% (76 cases); Tauc gap 13% low and 23% (31 cases, and 1 with no value). Over amorphous materials of all sorts, they were 1% high and 2% for 50 bond lengths, and 1% high and 13% for 53 coordination numbers. No formation energy or thermal conductivity was compared.", "properties": {"density": {"bar": "met", "least_change_taken_as_resolved": "12%"}, "Young's modulus": {"bar": "missed, with an error in a change of 21% (23% among films), against a bar of 11% and 64% for predicting no change", "least_change_taken_as_resolved": "26%"}, "refractive index": {"bar": "missed, with an error in a change of 4.1% among films, against a bar of 3.5% and 19% for predicting no change", "least_change_taken_as_resolved": "7%"}, "dielectric constant κ": {"bar": "missed, with an error in a change of 37% (45% among films), against a bar of 15% and 90% for predicting no change", "least_change_taken_as_resolved": "45%"}, "Tauc gap": {"bar": "missed, with an error in a change of 23%, against a bar of 9% and 39% for predicting no change", "least_change_taken_as_resolved": "26%"}, "mean bond length": {"bar": "missed, with an error in a change of 2.7% among films, against a bar of 2% and 22% for predicting no change", "least_change_taken_as_resolved": "4%"}, "mean coordination number": {"bar": "missed, with an error in a change of 13% (15% among films), against a bar of 10% and 69% for predicting no change", "least_change_taken_as_resolved": "17%"}}}, "atoms_in_the_cell": {"Mg": 22, "N": 24, "O": 34, "Si": 24}, "density_g_per_cm3": 2.951, "youngs_modulus_gpa": 152.712, "mean_coordination": 4.435, "mean_bond_length_angstrom": 1.9, "formation_energy_ev_per_atom": -2.21, "static_dielectric_constant": 9.208, "refractive_index": 1.784, "tauc_gap_ev": 5.125, "bulk_modulus_gpa": 113.971, "shear_modulus_gpa": 59.808, "electronic_dielectric_constant": 3.114, "hse06_gap_between_levels_at_gamma_ev": 4.018, "failures": [], "structure_from_the_learned_potential": {"cubic_cell_side_angstrom": 10.573, "positions_angstrom": {"Mg": [[5.598, 4.199, 8.93], [3.922, 2.12, 7.576], [4.121, 5.73, 6.739], [2.149, 7.759, 7.254], [5.717, 8.48, 3.296], [1.176, 2.591, 6.115], [10.049, 0.209, 0.797], [7.471, 5.799, 10.163], [7.914, 1.578, 4.553], [2.834, 7.726, 3.872], [4.52, 2.363, 4.442], [9.515, 8.21, 9.186], [9.519, 3.518, 1.827], [4.314, 6.044, 1.197], [10.317, 5.488, 7.789], [4.088, 2.329, 0.441], [7.764, 6.958, 4.478], [9.275, 0.613, 7.569], [0.651, 2.613, 9.652], [6.972, 10.198, 0.353], [6.522, 9.227, 6.521], [2.344, 3.737, 2.575]], "N": [[9.007, 5.439, 3.696], [3.926, 7.819, 2.113], [10.101, 9.032, 5.233], [8.06, 7.388, 6.263], [6.297, 6.138, 3.361], [0.779, 4.773, 9.401], [4.768, 9.055, 10.065], [9.694, 0.084, 2.911], [5.532, 10.487, 7.763], [5.93, 2.703, 7.372], [0.46, 5.1, 1.791], [8.182, 6.493, 1.258], [5.099, 4.138, 5.151], [8.818, 9.177, 0.312], [6.288, 5.344, 7.272], [2.346, 9.101, 5.711], [5.556, 9.984, 1.925], [9.612, 2.716, 3.735], [10.114, 7.841, 2.648], [6.482, 1.641, 0.981], [7.511, 3.757, 9.884], [0.692, 0.971, 5.112], [10.461, 4.455, 5.948], [3.995, 1.865, 2.435]], "O": [[6.197, 1.451, 3.791], [3.904, 4.912, 2.778], [1.896, 1.936, 7.896], [7.664, 0.772, 6.366], [9.508, 2.217, 0.285], [3.84, 7.229, 8.119], [1.344, 1.59, 2.507], [2.892, 10.294, 1.119], [3.02, 10.25, 3.658], [2.831, 9.93, 8.433], [2.092, 3.794, 4.687], [1.123, 6.285, 4.158], [2.098, 5.815, 6.581], [5.193, 3.969, 0.424], [3.712, 1.108, 5.763], [10.564, 7.175, 0.058], [0.759, 0.566, 9.817], [5.073, 9.333, 5.083], [9.659, 2.502, 8.299], [0.564, 10.328, 7.356], [0.067, 7.524, 7.49], [2.576, 5.85, 0.1], [6.362, 7.857, 8.162], [3.616, 4.247, 8.511], [7.678, 1.138, 8.972], [7.482, 3.972, 1.99], [8.818, 9.309, 7.74], [7.823, 3.629, 5.486], [2.388, 3.229, 0.14], [4.129, 1.283, 9.449], [8.518, 6.369, 8.648], [4.107, 6.577, 4.883], [7.804, 8.762, 3.762], [5.518, 6.362, 10.081]], "Si": [[7.31, 6.63, 7.54], [5.622, 1.052, 2.325], [10.475, 6.192, 3.025], [4.856, 5.407, 4.017], [7.613, 5.539, 2.499], [2.489, 4.494, 9.651], [6.64, 3.265, 0.712], [4.377, 10.337, 8.958], [5.035, 7.598, 9.138], [0.849, 5.773, 0.256], [8.55, 2.493, 9.492], [4.201, 9.183, 1.21], [6.349, 3.955, 6.271], [9.438, 8.293, 6.615], [1.591, 0.406, 8.46], [1.369, 5.114, 5.335], [9.396, 9.149, 3.625], [9.268, 7.783, 1.129], [3.652, 10.133, 5.213], [2.777, 0.695, 2.431], [0.037, 1.314, 3.621], [9.278, 4.05, 4.783], [0.89, 9.997, 5.709], [6.611, 1.18, 7.596]]}}, "structure_relaxed_by_dft": {"cubic_cell_side_angstrom": 10.553, "positions_angstrom": {"Mg": [[5.585, 4.216, 8.922], [3.904, 2.147, 7.57], [4.11, 5.717, 6.724], [2.151, 7.741, 7.258], [5.699, 8.448, 3.294], [1.137, 2.6, 6.132], [10.006, 0.206, 0.782], [7.466, 5.792, 10.142], [7.893, 1.603, 4.551], [2.818, 7.706, 3.873], [4.507, 2.357, 4.436], [9.518, 8.212, 9.154], [9.508, 3.516, 1.82], [4.305, 6.014, 1.196], [10.294, 5.493, 7.772], [4.084, 2.319, 0.436], [7.754, 6.954, 4.454], [9.264, 0.618, 7.532], [0.655, 2.593, 9.637], [6.941, 10.169, 0.348], [6.545, 9.222, 6.505], [2.335, 3.709, 2.582]], "N": [[8.993, 5.431, 3.684], [3.904, 7.792, 2.111], [10.087, 9.013, 5.211], [8.05, 7.365, 6.244], [6.277, 6.127, 3.35], [0.776, 4.756, 9.374], [4.766, 9.035, 10.051], [9.706, 0.081, 2.884], [5.54, 10.455, 7.753], [5.919, 2.7, 7.37], [0.464, 5.088, 1.783], [8.18, 6.471, 1.259], [5.078, 4.132, 5.149], [8.786, 9.154, 0.296], [6.269, 5.341, 7.259], [2.348, 9.077, 5.706], [5.532, 9.958, 1.931], [9.586, 2.717, 3.732], [10.111, 7.83, 2.63], [6.461, 1.631, 0.972], [7.497, 3.755, 9.863], [0.66, 0.977, 5.13], [10.429, 4.46, 5.941], [3.99, 1.863, 2.431]], "O": [[6.186, 1.459, 3.785], [3.884, 4.893, 2.776], [1.886, 1.926, 7.897], [7.652, 0.778, 6.345], [9.49, 2.217, 0.285], [3.836, 7.204, 8.11], [1.351, 1.62, 2.523], [2.881, 10.275, 1.121], [2.999, 10.243, 3.661], [2.829, 9.899, 8.42], [2.077, 3.776, 4.687], [1.122, 6.273, 4.156], [2.095, 5.804, 6.581], [5.179, 3.965, 0.426], [3.719, 1.106, 5.767], [10.55, 7.162, 0.043], [0.747, 0.547, 9.81], [5.075, 9.314, 5.07], [9.651, 2.497, 8.274], [0.56, 10.292, 7.35], [0.074, 7.515, 7.478], [2.579, 5.834, 0.082], [6.36, 7.845, 8.154], [3.608, 4.223, 8.474], [7.674, 1.134, 8.95], [7.468, 3.961, 1.987], [8.785, 9.299, 7.707], [7.801, 3.625, 5.477], [2.38, 3.21, 0.131], [4.121, 1.282, 9.421], [8.513, 6.352, 8.628], [4.097, 6.573, 4.877], [7.796, 8.751, 3.735], [5.514, 6.339, 10.066]], "Si": [[7.299, 6.618, 7.524], [5.61, 1.045, 2.324], [10.462, 6.184, 3.01], [4.838, 5.395, 4.012], [7.596, 5.528, 2.495], [2.481, 4.475, 9.617], [6.629, 3.254, 0.707], [4.379, 10.313, 8.938], [5.032, 7.583, 9.126], [0.848, 5.757, 0.246], [8.536, 2.494, 9.466], [4.183, 9.158, 1.21], [6.327, 3.947, 6.266], [9.423, 8.278, 6.59], [1.586, 0.391, 8.455], [1.364, 5.104, 5.335], [9.39, 9.136, 3.604], [9.253, 7.77, 1.118], [3.65, 10.109, 5.212], [2.771, 0.701, 2.429], [0.038, 1.318, 3.621], [9.255, 4.052, 4.774], [0.894, 9.976, 5.7], [6.599, 1.178, 7.582]]}}, "run_times": ["melt and quench on the learned potential PET-MAD-S 1.6 (with VASP's single points, to correct its pressure), 6 runs (97 to 104 atoms): 2,839 to 9,139 s each on 4 vCPUs (AMD EPYC, Intel Xeon).", "r²SCAN+rVV10 relaxation in VASP, 6 runs (97 to 104 atoms): 233 to 349 s each on 16 vCPUs (AMD EPYC).", "r²SCAN response to a field in VASP, 4 runs (97 to 104 atoms): 422 to 968 s each on 16 vCPUs (AMD EPYC, Intel Xeon).", "r²SCAN+rVV10 force constants in VASP, 4 runs (97 to 104 atoms): 415 to 769 s each on 16 vCPUs (AMD EPYC, Intel Xeon).", "r²SCAN+rVV10 elastic constants in VASP, 6 runs (97 to 104 atoms): 726 to 830 s each on 16 vCPUs (AMD EPYC).", "HSE06 levels in VASP, 4 runs (97 to 104 atoms): 73 to 125 s each on 16 vCPUs (AMD EPYC, Intel Xeon).", "r²SCAN optical spectrum in VASP, 4 runs (97 to 104 atoms): 267 to 725 s each on 16 vCPUs (AMD EPYC)."]}